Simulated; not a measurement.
{"formula": "Nb2WCr", "space_group": "P4/mmm", "property": "plasma frequency and Fermi velocity", "method": {"name": "r²SCAN", "program": "The DFT code and BoltzTraP2 26.3.1", "known_error": "In our tests on 28 metals, its plasma frequencies missed the measured ones by 13% in the median and were mostly too high, most of all in the magnets Fe and FeSn, at 1.7 and 2.6 times the measured."}, "notes": ["BoltzTraP2 interpolated the bands from 168 irreducible k-points. The sums over the Fermi surface are at 300 K, without spin–orbit coupling. The plasma frequency is Drude's, unscreened. All electrons are taken to have one mean free path λ, which isn't calculated. Correlations that make electrons heavier are left out.", "These are the figures of the magnetic order that is given, and can change much with that order.", "The remaining notes are on the crystal's structure and ground state.", "r²SCAN puts the magnetic metals Cr, Fe and Co too low in energy beside many of their compounds, so one that has been made can seem unstable, most of all where that element is among its competing phases.", "r²SCAN can give a metal moments that are too large, or that the real one lacks, and can choose the wrong order."], "structure": {"cell": {"a": 4.491, "c": 3.178}, "sites": [["Nb", "2e", 0, 0.5, 0.5], ["W", "1a", 0, 0, 0], ["Cr", "1c", 0.5, 0.5, 0]], "relaxed_in": "r²SCAN", "starting_structure": "a calculated one from the Alexandria database"}, "values": {"plasma_frequency_eV": 6.31, "rms_fermi_velocity_1e5_m_per_s": 5.76, "resistivity_times_mean_free_path_1e-16_ohm_m2": 7.53, "lowest_plasma_frequency_eV": 6.17, "highest_plasma_frequency_eV": 6.57, "resistivity_times_mean_free_path_along_best_axis_1e-16_ohm_m2": 6.67, "resistivity_times_mean_free_path_along_worst_axis_1e-16_ohm_m2": 8.05}, "ground_state": {"method": "r²SCAN", "program": "dft", "energy_above_hull_meV_per_atom": 129, "magnetic_order": "antiferromagnetic"}, "notes_on_the_results": {"notes": ["The plasma frequency is 6.17 eV in the ab plane and 6.57 along c, with a root mean square of 6.31. On their own k-mesh, these sums have 0.74 states per eV and atom at the Fermi level.", "The resistivity times λ is 8.05 × 10⁻¹⁶ Ω m² in the ab plane and 6.67 along c, with a harmonic mean of 7.53."]}, "run_times": {"this_property": ["r²SCAN single point with band energies, 3 runs (8 atoms, 704 k-points, spin-polarised): from 18 s (bands at 74 k-points) to 40 s (bands at 168 k-points) on 16 vCPUs (Intel Xeon), summing to 89 s.", "BoltzTraP2, band interpolation and Boltzmann transport, 2 runs (8 atoms, 14 bands): 7 s (74 irreducible k-points) and 9 s (168 irreducible k-points) on 4 vCPUs (AMD EPYC).", "Together these used 25 vCPU-minutes."]}}